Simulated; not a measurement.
{"formula": "Lu5GaS9", "space_group": "P-1", "property": "point defect", "of": {"defect": "interstitial S"}, "method": {"name": "r²SCAN supercell at one k-point, searched from several starting structures in PBEsol, corrected for its size, and set against HSE06's band edges", "program": "VASP 6.6.1, with our DFT code for the band edges and the permittivity, and pydefect 0.10.1 for the correction"}, "notes": ["Charges from +2 to −2 were calculated, in a supercell of 60 atoms whose images lie 11.4 Å apart. There, at one mean-value k-point, away from Γ, VASP relaxed 16 defect structures with PBEsol, and then, with r²SCAN, the best at each charge that the defect held. A relaxation stops, often at its first step in the second functional, once it is predicted to gain under 4 meV more in the first or 8 meV in the second, and that gain is counted. One that runs out of steps may have up to 50 meV left. The size correction (after Kumagai and Oba) uses a static permittivity of 12.2 to 13.5 by axis.", "The remaining notes are on the crystal's structure and ground state.", "The gap in r²SCAN is typically 20 to 30% too narrow, by our tests."], "caution": "Some of these results are doubtful; see the notes after them.", "values": {"host_band_gap_eV": 2.76, "stable_charges": [2, 0, -2], "further_charges_may_be_stable": true, "transition_levels": [{"charges": "+2/0", "above_valence_band_eV": 0.57, "below_conduction_band_eV": 2.19}, {"charges": "0/-2", "above_valence_band_eV": 2.54, "below_conduction_band_eV": 0.22}], "formation_energy_with_fermi_level_at_valence_band_top_eV": {"+2": 0.01, "+1": 0.64, "0": 1.15, "-1": 4.13, "-2": 6.23}, "formation_energy_with_fermi_level_in_mid_gap_eV": 1.15, "growth_for_these_energies": {"favours_the_defect": "most", "chemical_potentials_from_elements_at_0_K_eV": {"S": 0.0}, "in_equilibrium_with": ["elemental S"]}, "opposite_growth": {"chemical_potentials_from_elements_at_0_K_eV": {"S": -0.97}, "in_equilibrium_with": ["solid Lu₂S₃ (structure by analogy)", "solid GaS from the Materials Project"], "adds_to_formation_energy_eV": 0.97}, "capture_of_a_carrier": {"charge_before": -2, "captures": "hole", "zero_phonon_line_eV": 2.1, "relaxation_energy_eV": 0.81, "mean_phonon_energy_meV": 31, "huang_rhys_factor": 26.4, "classical_barrier_to_nonradiative_capture_eV": 0.51, "emission_peak_if_radiative_eV": 1.29, "emission_width_at_300_K_eV": 0.51}}, "structure": {"cell": {"a": 7.745, "b": 10.045, "c": 10.147, "alpha": 106.29, "beta": 100.27, "gamma": 101.86}, "sites": [["Lu", "2i", 0.0358, 0.1891, 0.4565], ["Lu", "2i", 0.1375, 0.8537, 0.2227], ["Lu", "2i", 0.2486, 0.4896, 0.0101], ["Lu", "2i", 0.3097, 0.8218, 0.8782], ["Lu", "2i", 0.361, 0.1575, 0.7668], ["Ga", "2i", 0.3772, 0.5978, 0.4747], ["S", "2i", 0.0484, 0.6678, 0.9572], ["S", "2i", 0.0869, 0.9819, 0.8147], ["S", "2i", 0.1396, 0.3217, 0.7359], ["S", "2i", 0.1884, 0.6634, 0.6097], ["S", "2i", 0.2324, 0.0038, 0.4942], ["S", "2i", 0.3258, 0.3508, 0.3996], ["S", "2i", 0.3493, 0.6766, 0.2794], ["S", "2i", 0.418, 0.9923, 0.1545], ["S", "2i", 0.4801, 0.3338, 0.0393]], "relaxed_in": "r²SCAN", "starting_structure": "a measured one from the Crystallography Open Database"}, "ground_state": {"method": "r²SCAN", "program": "our DFT code", "energy_above_hull_meV_per_atom": 0, "magnetic_order": "none"}, "notes_on_the_results": {"notes": ["Aligned by the mean electrostatic potential, HSE06's valence-band top lies 0.39 eV below r²SCAN's, and its conduction-band bottom 0.20 eV above r²SCAN's, whose gap is 2.17 eV with the supercell's settings. Unless it is said below, a deep level stays put while those edges move, so its depth changes by that edge's shift.", "The level (+2/0) takes more than one electron at once, but there the charge +1 lies 0.06 eV higher, so near that a negative U isn't shown. The level (0/−2) takes more than one electron at once (negative U), and there the charge −1 lies 0.44 eV higher.", "At a charge of −2, it has 3 Lu at 2.60 Å and 3 S at 2.81 to 2.84 Å. At a charge of 0, it has 1 S at 2.12 Å, and one S atom has moved 1.2 Å away from it. At a charge of +2, it has 2 S at 2.09 Å.", "At a charge of −2 the defect can capture a hole from the valence-band top, which frees 2.10 eV. The atoms then move, by 4.2 amu^½ Å in mass-weighted distance, and give 0.81 eV to phonons, so the emission peaks at 1.29 eV. Of that relaxation, 0.18 eV is the correction for the cell's size, mostly for the ions' polarisation beyond it. The motion and its forces are only those within the cell. By the forces that set off that motion, the phonons' mean energy is 31 meV, and so the Huang–Rhys factor is 26. That makes the band 0.37 eV wide at half its height in the cold, and 0.51 eV at 300 K. The two states' parabolas cross 0.51 eV up, which is the classical barrier to capture without light. Any error in HSE06's gap passes into these energies. This capture is at the level (−1/−2), 2.10 eV above the valence-band top and 0.66 eV below the conduction-band bottom. That isn't among the levels above, since the state at a charge of −1 misses being stable by 0.44 eV where it comes nearest. In that state, with one unpaired electron and 66% of the atoms' spin on two S, it has 3 S at 2.49 to 3.00 Å and 3 Lu at 2.59 to 2.95 Å. Stiff modes rule the phonons' mean energy, so the Huang–Rhys factor is a lower bound. In our tests in GaN, this method's emission peaks were 0.15 to 0.9 eV too low.", "That near the conduction-band bottom, and at so high a charge, (0/−2) may not lie in the gap at all, given the error of the correction for the cell's size.", "Each charge's spin was chosen at a k-point that splits degenerate levels, and in PBEsol unless another came close there, so a higher one may be the true one. Only its likeliest places were calculated, so a lower one may have been missed. Only the nearest neighbours are listed, so longer bonds may be left out. HSE06 often makes so wide a gap too narrow, by a few tenths of an eV or, in the widest, by over 2 eV, so levels may lie further from one edge or both than is given, and one just inside the true gap may be missed. The edges' error also passes into the formation energies of charged states, and of those with a shallow or localised carrier."], "on_the_method": {"known_error": "This sort of defect wasn't checked systematically, but donors' levels deeper than 0.1 eV were 0.4 eV from measured ones on average, and anion vacancies' 0.6 eV; formation energies were 0.5 eV off for Schottky and Frenkel pairs, nearly all in halides, and a like calculation of neutral oxygen vacancies was 0.8 eV off."}}, "run_times": {"this_property": ["Our DFT code, r²SCAN single point (30 atoms, 12 k-points): 46 s on 4 vCPUs (Intel Xeon).", "Our DFT code, HSE06 single point (30 atoms, 12 k-points): 3.4 min on 32 vCPUs (Intel Xeon).", "Our DFT code, r²SCAN single point with band energies (30 atoms, 36 k-points, bands at 4 k-points): 12 s on 16 vCPUs (AMD EPYC).", "Our DFT code, r²SCAN DFPT Γ-point phonons, permittivity and Born charges with their ground state (30 atoms, 36 k-points, further k-points of its own for the field's response): 5.4 min on 16 vCPUs (AMD EPYC).", "pydefect, finite-size charge corrections, 24 runs: 2 to 4 s each on 4 vCPUs, summing to 53 s.", "Its runs, timed or not, include those on the perfect crystal, and any on an element, but not those behind its hull of competing phases."]}}